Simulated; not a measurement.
{"what": "The least recoil energy that knocks H off a surface, as in sputtering and in the ion step of plasma atomic layer etching", "surface": "bare Mo(110), then modified (added H: 4 in the cell, or 4.8 per nm²)", "kick": "It's given to the H atom, along the outward normal.", "series": "Other records change the material, its ending, the modifier, its coverage, the kicked atoms or the angle.", "method": "Born–Oppenheimer molecular dynamics in plane-wave PAW DFT, with r²SCAN in VASP, a cutoff of 400 eV and no dipole correction. It has a shifted 2×2 mesh, Gaussian smearing of 0.2 eV, whose free energy it follows, and the PAW files H and Mo.", "search": "The kicked atoms are given one common velocity, and the rest start still, at 0 K. Velocity Verlet moves them on VASP's forces, with no thermostat and a time step that keeps each move under about 0.1 Å. As bonds stretch, the electrons are solved again from spin-polarised starts, and a lower state is taken. A trial near the threshold then goes back to about where that state became the lower. The energy that it still gains is added to the outward motion of the kicked atoms and their ligands. A trial ends once the leading atom has turned back, or has come clear, with whatever it carries, by 2.5 Å more than the covalent radii's sum and at least 4 Å, or by 0.8 Å less once it's over the whole slab and pulled by under 0.2 eV/Å. One that does neither in 1.6 ps or 700 steps, or that nears the slab's next image, counts as not leaving. One that is clear counts as leaving if it has energy to spare. That is its kinetic energy along the normal, less the binding that remains and the numerical drift of the total energy, of which a hot molecule, or one with atoms that weren't kicked, is charged only its rise's share. The binding comes from the slab and the fragment calculated apart, each neutral and as it stands. Kicks are tried until one that takes it off and one that doesn't lie within 6%. That assumes that a stronger kick never does less, which can fail where the atom runs into others or can take them with it. Where that seemed likely, a weaker kick was tried too.", "limits": "This is one site and one direction, and counts only the first flight. What leaves is taken to be neutral, and the electrons stay in their lowest state that was found. Their total spin is free to change, which a real flight may be too quick for, and would then cost more. There are no vibrations, which would spread the threshold, and no spin–orbit coupling, which would lower it for a heavy open-shell atom. It isn't the ion energy at which sputtering begins, since an ion passes on only part of its energy, and that has to be turned outwards.", "check_against_measurements": "Three thresholds in r²SCAN were checked against electron-beam damage. A threshold's largest part is the energy to free an atom, which was checked by 24 elements' cohesive energies, without zero-point or spin–orbit terms. In r²SCAN those are a mean of 0.36 eV (6%) off, and the differences between elements 0.51 eV (25%), of which 94% have the right sign. The three thresholds meet the marks that were set beforehand, but those differences miss theirs, of 20%, so a comparison between elemental solids is rough. Its bonds to other elements weren't checked.", "slab": "Mo₆₀H₄, over 84 Å². The slab was cut from the bulk crystal, with 5 atomic layers. The lowest 2 are held at the bulk's places. The modified layer is the lowest, in r²SCAN+rVV10 in our DFT code, of those that learned potentials proposed after 7,482 trial structures. A plasma leaves a layer that is less ordered, and often thicker. Its lattice is r²SCAN+rVV10's, from our DFT code. Its free atoms were relaxed in r²SCAN in VASP, to a largest force of 0.04 eV/Å.", "threshold_in_r²SCAN": {"eV": 3.16, "between_eV": [3.077, 3.246], "found": "as the middle of those two kicks, to within 2.7%", "the_H_leaves_just_above_it_as": "H", "ratio_to_the_frozen_removal_energy": 1.0}, "the_kicked_atoms": {"about": "In r²SCAN, before the kick. Bonds are judged by distance, up to 1.25 times the covalent radii's sum, but none is counted between a compound's cations, and only one for an H on a non-metal. Bader's charges scatter by about 0.1 e between like atoms.", "kicked_mass_Da": 1.0, "depth_of_the_H_under_the_highest_atom_Å": 0.0, "bonds_to_the_rest_Å": {"H–Mo": [1.94, 2.02, 2.03]}, "Bader_charges_e": {"the_kicked_H": -0.43, "mean_of_the_atoms_that_hold_it": {"Mo": 0.18}}}, "frozen_removal_energy": {"about": "The energy to take the kicked atoms far away with every atom frozen, theirs and the slab's, as single points on the r²SCAN structure. The slab and the free atoms are each neutral, and each the lowest that a few starting spins led to. The other methods start from r²SCAN's electronic states, and only rVV10 has long-range dispersion. Nothing relaxes, so it's more than a desorption energy.", "eV": {"r²SCAN": 3.15, "r²SCAN+rVV10": 3.19, "PBEsol": 3.23, "RPBE": 2.88}, "the_methods": "agree that it costs energy", "spread_eV": 0.35, "spread_%_of_r²SCAN's": 11.1, "moments_in_r²SCAN_μB": {"free H": 1, "the slab that is left": 0.01}}, "trials_in_r²SCAN": [{"kick_eV": 3.077, "outcome": "the H turned back", "after_fs": 47, "steps_calculated": 41, "highest_rise_Å": 2.61, "gained_by_changes_of_spin_state_eV": 0.03, "drift_of_the_total_energy_%_of_the_kick": -0.4}, {"kick_eV": 3.246, "outcome": "H leaves", "after_fs": 23, "steps_calculated": 33, "highest_rise_Å": 2.72, "kinetic_energy_along_the_normal_eV": 0.15, "binding_that_remains_eV": 0.08, "spare_eV": 0.08, "gained_by_changes_of_spin_state_eV": 0.04, "drift_of_the_total_energy_%_of_the_kick": -0.3}, {"kick_eV": 4.709, "outcome": "H leaves", "after_fs": 12, "steps_calculated": 32, "highest_rise_Å": 2.68, "kinetic_energy_along_the_normal_eV": 1.62, "binding_that_remains_eV": 0.09, "spare_eV": 1.55, "gained_by_changes_of_spin_state_eV": 0.04, "drift_of_the_total_energy_%_of_the_kick": -0.3}], "the_slowest_flight_that_left": {"about": "In r²SCAN, after the kick of 3.246 eV. The rise, the kinetic energy and the pull are along the normal, for the centre of mass of the kicked atoms with any ligands that hung on them, less any that have broken away. Their moment is that within the PAW spheres, which hold only part of it.", "columns": ["fs", "rise_Å", "kinetic_energy_eV", "the_cell's_potential_energy_eV", "pull_back_eV_per_Å", "moment_μB"], "rows": [[2.22, 0.54, 2.74, 0.51, 1.66, 0.0], [4.79, 1.07, 1.73, 1.51, 1.95, 0.0], [7.56, 1.5, 0.93, 2.31, 1.69, 0.0], [12.47, 2.02, 0.39, 2.84, 0.6, 0.31], [19.79, 2.54, 0.19, 3.04, 0.24, 0.36]], "hardest_pull_eV_per_Å": 1.97, "at_a_rise_of_Å": 0.98, "as_H_comes_clear": {"angle_from_the_normal_deg": 6, "kinetic_energy_of_its_sideways_motion_eV": 0.0, "kinetic_energy_of_the_slab_eV": 0.01, "largest_move_of_an_atom_of_the_slab_Å": 0.02}}, "least_energy_of_a_particle_that_could_give_the_kick": {"about": "By the kinematics of one elastic head-on collision, from the r²SCAN threshold. They hold only for one direct hit from behind the atom, as by an electron that has crossed a thin foil, and aren't thresholds for a plasma's ions.", "an_ion_eV": {"He": 4.92, "Ne": 17.4, "Ar": 32.9, "Kr": 67.3, "Xe": 105.0}, "an_electron_keV": 1.45}, "tests_of_the_method": {"The frozen removal energy in r²SCAN on a shifted 4×4 mesh": {"eV": 3.15, "difference_eV": 0.0, "difference_%": -0.1}}, "structure": {"about": "In Å, with atoms counted from 0.", "cell": [[10.428, 0.0, 0.0], [-3.792, 8.044, 0.0], [0.0, 0.0, 24.0]], "symbols": ["Mo", "Mo", "Mo", "Mo", "Mo", "Mo", "Mo", "Mo", "Mo", "Mo", "Mo", "Mo", "Mo", "Mo", "Mo", "Mo", "Mo", "Mo", "Mo", "Mo", "Mo", "Mo", "Mo", "Mo", "Mo", "Mo", "Mo", "Mo", "Mo", "Mo", "Mo", "Mo", "Mo", "Mo", "Mo", "Mo", "Mo", "Mo", "Mo", "Mo", "Mo", "Mo", "Mo", "Mo", "Mo", "Mo", "Mo", "Mo", "Mo", "Mo", "Mo", "Mo", "Mo", "Mo", "Mo", "Mo", "Mo", "Mo", "Mo", "Mo", "H", "H", "H", "H"], "positions": [[-0.474, 4.692, 2.0], [0.0, 7.373, 2.0], [1.422, 0.67, 2.0], [1.896, 3.352, 2.0], [2.37, 6.033, 2.0], [4.266, 2.011, 2.0], [4.74, 4.692, 2.0], [5.214, 7.373, 2.0], [6.636, 0.67, 2.0], [7.11, 3.352, 2.0], [-2.844, 6.033, 2.0], [-0.948, 2.011, 2.0], [0.948, 5.362, 4.223], [5.214, 0.0, 4.223], [2.844, 1.341, 4.223], [3.318, 4.022, 4.223], [3.792, 6.703, 4.223], [5.688, 2.681, 4.223], [6.162, 5.362, 4.223], [0.0, 0.0, 4.223], [8.058, 1.341, 4.223], [-1.896, 4.022, 4.223], [-1.422, 6.703, 4.223], [0.474, 2.681, 4.223], [2.369, 6.033, 6.452], [6.635, 0.669, 6.446], [4.267, 2.011, 6.449], [4.74, 4.693, 6.445], [3.8, 6.702, 8.684], [8.053, 1.334, 8.691], [5.691, 2.677, 8.67], [6.168, 5.36, 8.691], [5.226, 7.351, 10.817], [-0.935, 1.989, 10.791], [7.127, 3.332, 10.818], [-2.857, 6.068, 10.814], [7.109, 3.351, 6.448], [11.376, -2.01, 6.446], [9.008, -0.67, 6.448], [9.478, 2.013, 6.445], [8.528, 4.014, 8.683], [12.795, -1.341, 8.7], [10.43, -0.005, 8.669], [10.901, 2.678, 8.694], [9.993, 4.669, 10.855], [3.788, -0.669, 10.807], [11.854, 0.64, 10.839], [1.904, 3.338, 10.825], [8.059, 8.715, 6.45], [12.322, 3.352, 6.445], [9.956, 4.693, 6.452], [10.427, 7.373, 6.448], [9.478, 9.389, 8.682], [13.748, 4.02, 8.694], [11.381, 5.353, 8.679], [11.852, 8.043, 8.7], [10.928, 10.032, 10.838], [4.743, 4.667, 10.79], [12.797, 5.985, 10.853], [2.826, 8.751, 10.814], [4.458, -2.084, 11.954], [8.277, 4.591, 11.894], [2.58, 1.896, 11.93], [3.514, 7.261, 11.893]], "held_atoms": [0, 1, 2, 3, 4, 5, 6, 7, 8, 9, 10, 11, 12, 13, 14, 15, 16, 17, 18, 19, 20, 21, 22, 23], "kicked_atoms": [60], "direction_of_the_kick": [0, 0, 1], "moves_of_over_0.2_Å_by_the_end_of_the_trial_at_3.246_eV": {"H 60": [-0.08, 0.1, 2.72]}}, "run_times": ["r²SCAN relaxation in VASP (64 atoms): 1,120 s on 32 vCPUs (Intel Xeon).", "single point in VASP (r²SCAN), 6 runs (63 to 64 atoms): 332 to 954 s each on 32 vCPUs (AMD EPYC, Intel Xeon).", "single points of a free atom or molecule in VASP, in several spin states (r²SCAN) (1 atoms): 19 s on 16 vCPUs (Intel Xeon).", "a leg of a r²SCAN trajectory in VASP, 3 runs (64 atoms): 2,283 to 4,681 s each on 32 vCPUs (AMD EPYC).", "single points in VASP (r²SCAN, r²SCAN+rVV10, PBEsol, RPBE), 2 runs (63 to 64 atoms): 348 to 396 s each on 32 vCPUs (AMD EPYC, Intel Xeon).", "single points of a free atom or molecule in VASP, in several spin states (r²SCAN, r²SCAN+rVV10, PBEsol, RPBE) (1 atoms): 44 s on 16 vCPUs (Intel Xeon).", "r²SCAN single point in VASP, with Bader's charges by critic2 (64 atoms): 318 s on 32 vCPUs (AMD EPYC)."]}